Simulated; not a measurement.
{"series": "On surfaces of GaF₃, AlCl(CH₃)₂ hands one Cl to a metal atom, and leaves with one of the surface's halogen atoms", "what_changes": "the face or the site", "about": "These values are gathered from the members' own records, and the series may have further members that aren't given here. A pair of members is compared in the methods that have both. The methods disagree on it if two put it in opposite orders, each by more than any stated margin, and it's otherwise too close to tell if one is within that margin. Signs are counted likewise. A percentage is null where the mean size is within the margin. Agreement between methods doesn't show that they're right.", "quantities": [{"quantity": "the largest rise on the whole way from the reactants to the products, any desorption included, in eV", "methods_and_checks": ["A model of a step in thermal atomic layer etching. Materials and reagents are varied systematically, so this pair needn't be a known or workable etch. A star marks what is bound to the surface. Each gas is the one written molecule, though some would condense or form dimers, as those of Al and Ga do strongly. Plane-wave PAW DFT on slabs in the DFT code, with no zero-point terms. A learned potential proposed the structures, r²SCAN+rVV10 converged them, and any other method is a single point on those. This sort missed our check against the temperatures at which chlorosilanes begin to exchange Cl for F on fluoride powders, which tests only an order. Over 14 cases, the path's highest point over the free reagent in r²SCAN+rVV10 put 16 of 22 like pairs (73%) in the measured order, where the mark was 75% and chance gives 50%. No other reagent or sort of surface was tested. Si(CH₃)₄, which doesn't react, lay above SiCl₄ on 5 of the 5 fluorides that have both values, where the mark was 5 of 6. No single step's measured barrier was found. RPBE has no dispersion term, so can put a state that dispersion binds, as it does a large adsorbed molecule, far too high. The methods' agreement is therefore also counted without it. A search with twice the effort and another seed led DFT to a highest saddle or a product over 0.1 eV lower in 8 of 28 repeated cases (by up to 1.19 eV), and to another sort of outcome in 3. On bare oxides alone, it found a lower one in 4 of 7. "], "members": [{"member": "GaF₃(01-12) at its fivefold site", "note": "F* + AlCl(CH₃)₂ → Cl* + AlF(CH₃)₂. Al goes to a terminal F that isn't bonded to that Ga atom. Once the gas had left, the ligand moved to another atom. In r²SCAN+rVV10 it is the leaving molecule's desorption (with any later settling of the surface), after the exchange, from the most strongly bound state that a separate search found, into which no path was calculated. Along the path alone it's 1.90 eV. No saddle was found on its path.", "r²SCAN+rVV10": 2.67, "HSE06-D3(BJ)": 2.48, "rev-vdW-DF2": 2.23, "RPBE": 1.36, "ωB97M-V": 2.57}, {"member": "GaF₃(01-12) at its sixfold site", "note": "F* + AlCl(CH₃)₂ → Cl* + AlF(CH₃)₂. Al goes to a terminal F of the same Ga atom. The Al–F bond is already made at the path's start, and its forming may have a barrier. In r²SCAN+rVV10 this path's own products lie 0.9 eV above the saddle. Its own record lists a doubt.", "r²SCAN+rVV10": 2.66, "HSE06-D3(BJ)": 2.46, "rev-vdW-DF2": 2.22, "RPBE": 1.31, "ωB97M-V": 2.57}], "agreement": {"margin": 0.03, "all methods but RPBE": {"on_each_member's_sign": {"agree": 2, "disagree": 0}, "on_each_pair's_order": {"agree": 0, "disagree": 0, "too_close_to_tell": 1}}, "all methods": {"on_each_member's_sign": {"agree": 2, "disagree": 0}, "on_each_pair's_order": {"agree": 0, "disagree": 0, "too_close_to_tell": 1}}, "HSE06-D3(BJ) against r²SCAN+rVV10": {"on_each_member's_sign": {"agree": 2, "disagree": 0}, "on_each_pair's_order": {"agree": 0, "disagree": 0, "too_close_to_tell": 1}, "mean_difference": -0.195, "mean_absolute_difference_as_percent_of_the_mean_size": 7.3, "mean_absolute_difference_in_changes_between_members_as_percent_of_their_mean_size": null}, "rev-vdW-DF2 against r²SCAN+rVV10": {"on_each_member's_sign": {"agree": 2, "disagree": 0}, "on_each_pair's_order": {"agree": 0, "disagree": 0, "too_close_to_tell": 1}, "mean_difference": -0.44, "mean_absolute_difference_as_percent_of_the_mean_size": 16.5, "mean_absolute_difference_in_changes_between_members_as_percent_of_their_mean_size": null}, "ωB97M-V against r²SCAN+rVV10": {"on_each_member's_sign": {"agree": 2, "disagree": 0}, "on_each_pair's_order": {"agree": 0, "disagree": 0, "too_close_to_tell": 1}, "mean_difference": -0.095, "mean_absolute_difference_as_percent_of_the_mean_size": 3.6, "mean_absolute_difference_in_changes_between_members_as_percent_of_their_mean_size": null}, "RPBE against r²SCAN+rVV10": {"on_each_member's_sign": {"agree": 2, "disagree": 0}, "on_each_pair's_order": {"agree": 0, "disagree": 0, "too_close_to_tell": 1}, "mean_difference": -1.33, "mean_absolute_difference_as_percent_of_the_mean_size": 49.9, "mean_absolute_difference_in_changes_between_members_as_percent_of_their_mean_size": null}}}, {"quantity": "the adsorption energy, in eV", "methods_and_checks": ["A model of a step in thermal atomic layer etching. Materials and reagents are varied systematically, so this pair needn't be a known or workable etch. A star marks what is bound to the surface. Each gas is the one written molecule, though some would condense or form dimers, as those of Al and Ga do strongly. Plane-wave PAW DFT on slabs in the DFT code, with no zero-point terms. A learned potential proposed the structures, r²SCAN+rVV10 converged them, and any other method is a single point on those. This sort missed our check against the temperatures at which chlorosilanes begin to exchange Cl for F on fluoride powders, which tests only an order. Over 14 cases, the path's highest point over the free reagent in r²SCAN+rVV10 put 16 of 22 like pairs (73%) in the measured order, where the mark was 75% and chance gives 50%. No other reagent or sort of surface was tested. Si(CH₃)₄, which doesn't react, lay above SiCl₄ on 5 of the 5 fluorides that have both values, where the mark was 5 of 6. No single step's measured barrier was found. RPBE has no dispersion term, so can put a state that dispersion binds, as it does a large adsorbed molecule, far too high. The methods' agreement is therefore also counted without it. A search with twice the effort and another seed led DFT to a highest saddle or a product over 0.1 eV lower in 8 of 28 repeated cases (by up to 1.19 eV), and to another sort of outcome in 3. On bare oxides alone, it found a lower one in 4 of 7. "], "members": [{"member": "GaF₃(01-12) at its fivefold site", "note": "F* + AlCl(CH₃)₂ → Cl* + AlF(CH₃)₂. The gas is bound as an adduct, by its Al to the surface's F. Once the gas had left, the ligand moved to another atom.", "r²SCAN+rVV10": -2.33, "HSE06-D3(BJ)": -2.2, "rev-vdW-DF2": -2.0, "RPBE": -1.06, "ωB97M-V": -2.27}, {"member": "GaF₃(01-12) at its sixfold site", "note": "F* + AlCl(CH₃)₂ → Cl* + AlF(CH₃)₂. The gas is bound as an adduct, by its Al to the surface's F. Its own record lists a doubt.", "r²SCAN+rVV10": -2.52, "HSE06-D3(BJ)": -2.4, "rev-vdW-DF2": -2.2, "RPBE": -1.25, "ωB97M-V": -2.47}], "agreement": {"margin": 0.03, "all methods but RPBE": {"on_each_member's_sign": {"agree": 2, "disagree": 0}, "on_each_pair's_order": {"agree": 1, "disagree": 0}}, "all methods": {"on_each_member's_sign": {"agree": 2, "disagree": 0}, "on_each_pair's_order": {"agree": 1, "disagree": 0}}, "HSE06-D3(BJ) against r²SCAN+rVV10": {"on_each_member's_sign": {"agree": 2, "disagree": 0}, "on_each_pair's_order": {"agree": 1, "disagree": 0}, "mean_difference": 0.125, "mean_absolute_difference_as_percent_of_the_mean_size": 5.2, "mean_absolute_difference_in_changes_between_members_as_percent_of_their_mean_size": 5.3}, "rev-vdW-DF2 against r²SCAN+rVV10": {"on_each_member's_sign": {"agree": 2, "disagree": 0}, "on_each_pair's_order": {"agree": 1, "disagree": 0}, "mean_difference": 0.325, "mean_absolute_difference_as_percent_of_the_mean_size": 13.4, "mean_absolute_difference_in_changes_between_members_as_percent_of_their_mean_size": 5.3}, "ωB97M-V against r²SCAN+rVV10": {"on_each_member's_sign": {"agree": 2, "disagree": 0}, "on_each_pair's_order": {"agree": 1, "disagree": 0}, "mean_difference": 0.055, "mean_absolute_difference_as_percent_of_the_mean_size": 2.3, "mean_absolute_difference_in_changes_between_members_as_percent_of_their_mean_size": 5.3}, "RPBE against r²SCAN+rVV10": {"on_each_member's_sign": {"agree": 2, "disagree": 0}, "on_each_pair's_order": {"agree": 1, "disagree": 0}, "mean_difference": 1.27, "mean_absolute_difference_as_percent_of_the_mean_size": 52.4, "mean_absolute_difference_in_changes_between_members_as_percent_of_their_mean_size": 0.0}}}, {"quantity": "the reaction energy, in eV", "methods_and_checks": ["A model of a step in thermal atomic layer etching. Materials and reagents are varied systematically, so this pair needn't be a known or workable etch. A star marks what is bound to the surface. Each gas is the one written molecule, though some would condense or form dimers, as those of Al and Ga do strongly. Plane-wave PAW DFT on slabs in the DFT code, with no zero-point terms. A learned potential proposed the structures, r²SCAN+rVV10 converged them, and any other method is a single point on those. This sort missed our check against the temperatures at which chlorosilanes begin to exchange Cl for F on fluoride powders, which tests only an order. Over 14 cases, the path's highest point over the free reagent in r²SCAN+rVV10 put 16 of 22 like pairs (73%) in the measured order, where the mark was 75% and chance gives 50%. No other reagent or sort of surface was tested. Si(CH₃)₄, which doesn't react, lay above SiCl₄ on 5 of the 5 fluorides that have both values, where the mark was 5 of 6. No single step's measured barrier was found. RPBE has no dispersion term, so can put a state that dispersion binds, as it does a large adsorbed molecule, far too high. The methods' agreement is therefore also counted without it. A search with twice the effort and another seed led DFT to a highest saddle or a product over 0.1 eV lower in 8 of 28 repeated cases (by up to 1.19 eV), and to another sort of outcome in 3. On bare oxides alone, it found a lower one in 4 of 7. "], "members": [{"member": "GaF₃(01-12) at its fivefold site", "note": "F* + AlCl(CH₃)₂ → Cl* + AlF(CH₃)₂. Once the gas had left, the ligand moved to another atom. A first search with the ligand held on the reacting atom put it 0.2 eV higher in r²SCAN+rVV10.", "r²SCAN+rVV10": -0.43, "HSE06-D3(BJ)": -0.46, "rev-vdW-DF2": -0.48, "RPBE": -0.33, "ωB97M-V": -0.48}, {"member": "GaF₃(01-12) at its sixfold site", "note": "F* + AlCl(CH₃)₂ → Cl* + AlF(CH₃)₂. Its own record lists a doubt.", "r²SCAN+rVV10": -0.43, "HSE06-D3(BJ)": -0.46, "rev-vdW-DF2": -0.48, "RPBE": -0.34, "ωB97M-V": -0.48}], "agreement": {"margin": 0.03, "all methods but RPBE": {"on_each_member's_sign": {"agree": 2, "disagree": 0}, "on_each_pair's_order": {"agree": 0, "disagree": 0, "too_close_to_tell": 1}}, "all methods": {"on_each_member's_sign": {"agree": 2, "disagree": 0}, "on_each_pair's_order": {"agree": 0, "disagree": 0, "too_close_to_tell": 1}}, "HSE06-D3(BJ) against r²SCAN+rVV10": {"on_each_member's_sign": {"agree": 2, "disagree": 0}, "on_each_pair's_order": {"agree": 0, "disagree": 0, "too_close_to_tell": 1}, "mean_difference": -0.03, "mean_absolute_difference_as_percent_of_the_mean_size": 7.0, "mean_absolute_difference_in_changes_between_members_as_percent_of_their_mean_size": null}, "rev-vdW-DF2 against r²SCAN+rVV10": {"on_each_member's_sign": {"agree": 2, "disagree": 0}, "on_each_pair's_order": {"agree": 0, "disagree": 0, "too_close_to_tell": 1}, "mean_difference": -0.05, "mean_absolute_difference_as_percent_of_the_mean_size": 11.6, "mean_absolute_difference_in_changes_between_members_as_percent_of_their_mean_size": null}, "ωB97M-V against r²SCAN+rVV10": {"on_each_member's_sign": {"agree": 2, "disagree": 0}, "on_each_pair's_order": {"agree": 0, "disagree": 0, "too_close_to_tell": 1}, "mean_difference": -0.05, "mean_absolute_difference_as_percent_of_the_mean_size": 11.6, "mean_absolute_difference_in_changes_between_members_as_percent_of_their_mean_size": null}, "RPBE against r²SCAN+rVV10": {"on_each_member's_sign": {"agree": 2, "disagree": 0}, "on_each_pair's_order": {"agree": 0, "disagree": 0, "too_close_to_tell": 1}, "mean_difference": 0.095, "mean_absolute_difference_as_percent_of_the_mean_size": 22.1, "mean_absolute_difference_in_changes_between_members_as_percent_of_their_mean_size": null}}}]}